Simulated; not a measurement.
{"formula": "C16H14NPS2", "space_group": "Pc", "property": "orbital make-up of the electronic states", "method": {"name": "r²SCAN+rVV10, with Löwdin's projections of the states", "program": "our DFT code", "known_error": "In our tests on 61 crystals, our DFT code and VASP agreed within 0.05 eV on a centre and 1 point on a share nine times in ten, but another choice of orbitals often changes a share by 10 to 60% of itself, and typically moves a centre by 0.1 eV, or by 0.3 for an early metal's d and 0.7 for a metal's p."}, "notes": ["Our DFT code projects the states on free atoms' orbitals, made orthogonal by Löwdin's method, and our own script averages over energy, so counts and shares are approximate.", "A shell's centre is the mean energy of the middle 80% of its filled states, over all its element's atoms, and its marks are the means around their 10% and 90% points. Its count includes its share of the bonds, so a formally empty shell has one too.", "Energies are from the valence-band top, and states are counted down to −12 eV. A shell may have gaps between its marks, so its centre is a mean and needn't be a level. Weight in a distant band can pull a mark far out, and the centre too.", "The shares of the highest filled and the lowest empty state are means over any states that are degenerate with them. Those within 0.3 eV can differ, since a flatter band nearby can outweigh that state.", "The rest of the states lies in shells that aren't named, such as most elements' outer s, or in no orbital, as between the atoms.", "The remaining notes are on the crystal's structure and ground state.", "In a crystal of molecules, the gap in r²SCAN+rVV10 was typically 35 to 45% narrower than by G₀W₀ in our tests."], "caution": "Some of these results are doubtful; see the notes after them.", "structure": {"cell": {"a": 8.684, "b": 9.541, "c": 9.219, "beta": 106.22}, "sites": [["C", "2a", 0, 0.0102, 0], ["C", "2a", 0.0128, 0.3729, 0.4208], ["C", "2a", 0.0572, 0.2947, 0.3118], ["C", "2a", 0.1066, 0.1159, 0.0482], ["C", "2a", 0.1136, 0.3815, 0.5671], ["C", "2a", 0.2032, 0.2228, 0.3487], ["C", "2a", 0.2586, 0.3096, 0.6051], ["C", "2a", 0.3024, 0.2294, 0.4971], ["C", "2a", 0.4102, 0.2325, 0.1572], ["C", "2a", 0.4574, 0.1955, 0.0289], ["C", "2a", 0.4767, 0.3518, 0.2387], ["C", "2a", 0.5683, 0.2763, 0.983], ["C", "2a", 0.5876, 0.4324, 0.192], ["C", "2a", 0.6343, 0.395, 0.0649], ["C", "2a", 0.7526, 0.0578, 0.3005], ["C", "2a", 0.8877, 0.1694, 0.8104], ["H", "2a", 0.0014, 0.0917, 0.5519], ["H", "2a", 0.0787, 0.4432, 0.6515], ["H", "2a", 0.337, 0.3146, 0.7193], ["H", "2a", 0.4153, 0.1724, 0.5287], ["H", "2a", 0.4064, 0.1034, 0.9635], ["H", "2a", 0.4412, 0.3835, 0.3376], ["H", "2a", 0.6028, 0.2468, 0.8826], ["H", "2a", 0.636, 0.4731, 0.7531], ["H", "2a", 0.6369, 0.0111, 0.2966], ["H", "2a", 0.7207, 0.4595, 0.0302], ["H", "2a", 0.7552, 0.079, 0.1851], ["H", "2a", 0.7699, 0.1537, 0.3666], ["H", "2a", 0.8985, 0.4271, 0.3906], ["H", "2a", 0.9768, 0.2894, 0.1984], ["P", "2a", 0.2728, 0.1141, 0.2166], ["N", "2a", 0.8802, 0.0397, 0.8711], ["S", "2a", 0.054, 0.2561, 0.9224], ["S", "2a", 0.7586, 0.2335, 0.6557]], "relaxed_in": "r²SCAN+rVV10", "starting_structure": "a measured one from the Crystallography Open Database"}, "values": {"filled_shells": {"C 2p": {"electrons_per_atom": 2.9, "centre_eV": -4.98, "lower_mark_eV": -9.6, "upper_mark_eV": -1.4}, "H 1s": {"electrons_per_atom": 0.7, "centre_eV": -5.96, "lower_mark_eV": -9.8, "upper_mark_eV": -3.2}, "P 3p": {"electrons_per_atom": 2.8, "centre_eV": -3.19, "lower_mark_eV": -7.8, "upper_mark_eV": -0.3}, "N 2p": {"electrons_per_atom": 3.0, "centre_eV": -6.42, "lower_mark_eV": -10.8, "upper_mark_eV": -1.7}, "S 3p": {"electrons_per_atom": 4.0, "centre_eV": -2.53, "lower_mark_eV": -6.6, "upper_mark_eV": -0.2}}, "shares_within_0.3_eV_of_the_valence_band_top_percent": {"S 3p": 52, "C 2p": 28, "P 3p": 10, "N 2p": 5, "H 1s": 1, "the rest": 4}, "shares_within_0.3_eV_of_the_conduction_band_bottom_percent": {"C 2p": 57, "S 3p": 27, "N 2p": 4, "P 3p": 2, "H 1s": 2, "the rest": 9}, "shares_of_the_highest_filled_state_percent": {"S 3p": 40, "C 2p": 35, "P 3p": 12, "N 2p": 7, "H 1s": 1, "the rest": 5}, "shares_of_the_lowest_empty_state_percent": {"C 2p": 57, "S 3p": 25, "N 2p": 4, "P 3p": 2, "H 1s": 2, "the rest": 10}}, "ground_state": {"method": "r²SCAN+rVV10", "program": "our DFT code", "energy_above_hull_meV_per_atom": 213, "magnetic_order": "none"}, "notes_on_the_results": {"notes": ["What a shell has below the lowest energy that is counted, as in the 2s bands of N, O and F, is left out, so its count can be short. That limit may run through a band here, so the marks and centres of N 2p may depend on it."]}, "run_times": {"this_property": ["Our DFT code, r²SCAN+rVV10 single point with density of states (68 atoms, 3×3×3 k-mesh, 294-point k-mesh for the density of states): 5.5 min on 16 vCPUs (Intel Xeon)."]}}